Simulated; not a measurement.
{"formula": "Sr2Au3Ga4Bi", "space_group": "P-4m2", "property": "plasma frequency and Fermi velocity", "method": {"name": "r²SCAN", "program": "The DFT code and BoltzTraP2 26.3.1", "known_error": "In our tests on 28 metals, its plasma frequencies missed the measured ones by 13% in the median and were mostly too high, most of all in the magnets Fe and FeSn, at 1.7 and 2.6 times the measured."}, "notes": ["BoltzTraP2 interpolated the bands from 594 irreducible k-points. The sums over the Fermi surface are at 300 K, without spin–orbit coupling. The plasma frequency is Drude's, unscreened. All electrons are taken to have one mean free path λ, which isn't calculated. Correlations that make electrons heavier are left out."], "values": {"plasma_frequency_eV": 4.13, "rms_fermi_velocity_1e5_m_per_s": 6.73, "resistivity_times_mean_free_path_1e-16_ohm_m2": 20.3, "lowest_plasma_frequency_eV": 2.62, "highest_plasma_frequency_eV": 4.7, "resistivity_times_mean_free_path_along_best_axis_1e-16_ohm_m2": 15.9, "resistivity_times_mean_free_path_along_worst_axis_1e-16_ohm_m2": 46.2}, "structure": {"cell": {"a": 4.546, "c": 11.048}, "sites": [["Sr", "2g", 0, 0.5, 0.2624], ["Au", "1a", 0, 0, 0], ["Au", "2g", 0, 0.5, 0.6191], ["Ga", "1c", 0.5, 0.5, 0.5], ["Ga", "1d", 0, 0, 0.5], ["Ga", "2g", 0, 0.5, 0.8474], ["Bi", "1b", 0.5, 0.5, 0]], "relaxed_in": "r²SCAN", "starting_structure": "a calculated one from the Alexandria database"}, "ground_state": {"method": "r²SCAN", "program": "dft", "energy_above_hull_meV_per_atom": 47, "magnetic_order": "none"}, "notes_on_the_results": {"notes": ["The plasma frequency is 4.70 eV in the ab plane and 2.62 along c, with a root mean square of 4.13. On their own k-mesh, these sums have 0.33 states per eV and atom at the Fermi level.", "The resistivity times λ is 15.9 × 10⁻¹⁶ Ω m² in the ab plane and 46.2 along c, with a harmonic mean of 20.3."]}, "run_times": {"this_property": ["r²SCAN single point with band energies (10 atoms, 196 k-points, bands at 40 k-points): 30 s on 4 vCPUs (AMD EPYC).", "r²SCAN single point with band energies, 6 runs (10 atoms, 196 k-points): from 15 s (bands at 105 k-points) to 53 s (bands at 320 k-points) on 16 vCPUs, summing to 3.4 min.", "BoltzTraP2, band interpolation and Boltzmann transport, 4 runs (10 atoms, 5 bands): from 4 s (40 irreducible k-points) to 6 s (594 irreducible k-points) on 4 vCPUs, summing to 20 s.", "Together these used 57 vCPU-minutes."]}}